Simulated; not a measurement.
{"series": "Core levels after a step on bare Pt(111): a precursor of Mo dissociates at its bond to Cl", "what_changes": "the rest of the precursor", "about": "These values are gathered from the members' own records, and the series may have further members that aren't given here. A pair of members is compared in the methods that have both. The methods disagree on it if two put it in opposite orders, each by more than any stated margin, and it's otherwise too close to tell if one is within that margin. Signs are counted likewise. A percentage is null where the mean size is within the margin. Agreement between methods doesn't show that they're right.", "quantities": [{"quantity": "Mo 3d5/2 binding energy from the Fermi level, in eV", "methods_and_checks": ["Plane-wave PAW DFT in VASP 6.6.1, as the difference of total energies with and without a core hole, corrected on a surface for the hole's periodic images. Each functional takes the same structure, which r²SCAN+rVV10 in our DFT code relaxed, mostly from a learned potential's proposal. Each element's binding energies are tied to one measured line, so the functionals' agreement on their size shows little, and it's their changes between members that test them. The runs have a frozen core, and on our test molecules r²SCAN's 2p shifts of Al, Si, P and S were on average 6 to 7% larger than all-electron PySCF's, by up to 0.6 eV, and some metals' were off by as large a share or more. A small shift whose initial- and final-state parts nearly cancel can be off by a larger one. A member with unlike atoms of an element gives the sort that its note names. Unless the quantity names an element, that atom can be of another element from one member to the next, as the one that binds comes first. Outside metals each face has its own zero, its vacuum level, so a change of binding energy between faces includes that of their potentials, and spectra wouldn't show it as it stands. Members can differ in their site and coverage, and their own records have the known errors."], "members": [{"member": "MoOCl₄", "note": "3d5/2 of Mo in Cl3MoO, bonded to O and 3 Cl, and to Pt of the surface; its own record has a doubt; its sort is unchecked against measurements", "r²SCAN": 229.37, "RPBE": 229.2, "PBEsol": 229.18}, {"member": "MoO₂Cl₂", "note": "3d5/2 of Mo in ClMoO2, bonded to 2 O and Cl, and to 2 Pt of the surface; its own record has a doubt; its sort is unchecked against measurements", "r²SCAN": 229.89, "RPBE": 229.69, "PBEsol": 229.63}], "agreement": {"margin": 0.1, "all methods": {"on_each_member's_sign": {"agree": 2, "disagree": 0}, "on_each_pair's_order": {"agree": 1, "disagree": 0}}, "RPBE against r²SCAN": {"on_each_member's_sign": {"agree": 2, "disagree": 0}, "on_each_pair's_order": {"agree": 1, "disagree": 0}, "mean_difference": -0.185, "mean_absolute_difference_as_percent_of_the_mean_size": 0.1, "mean_absolute_difference_in_changes_between_members_as_percent_of_their_mean_size": 5.8}, "PBEsol against r²SCAN": {"on_each_member's_sign": {"agree": 2, "disagree": 0}, "on_each_pair's_order": {"agree": 1, "disagree": 0}, "mean_difference": -0.225, "mean_absolute_difference_as_percent_of_the_mean_size": 0.1, "mean_absolute_difference_in_changes_between_members_as_percent_of_their_mean_size": 13.5}}}, {"quantity": "Cl 2p3/2 binding energy from the Fermi level, in eV", "methods_and_checks": ["Plane-wave PAW DFT in VASP 6.6.1, as the difference of total energies with and without a core hole, corrected on a surface for the hole's periodic images. Each functional takes the same structure, which r²SCAN+rVV10 in our DFT code relaxed, mostly from a learned potential's proposal. Each element's binding energies are tied to one measured line, so the functionals' agreement on their size shows little, and it's their changes between members that test them. The runs have a frozen core, and on our test molecules r²SCAN's 2p shifts of Al, Si, P and S were on average 6 to 7% larger than all-electron PySCF's, by up to 0.6 eV, and some metals' were off by as large a share or more. A small shift whose initial- and final-state parts nearly cancel can be off by a larger one. A member with unlike atoms of an element gives the sort that its note names. Unless the quantity names an element, that atom can be of another element from one member to the next, as the one that binds comes first. Outside metals each face has its own zero, its vacuum level, so a change of binding energy between faces includes that of their potentials, and spectra wouldn't show it as it stands. Members can differ in their site and coverage, and their own records have the known errors."], "members": [{"member": "MoOCl₄", "note": "2p3/2 of Cl, bonded to 3 Pt of the surface; its own record has a doubt; its sort is unchecked against measurements", "r²SCAN": 198.35, "RPBE": 198.45, "PBEsol": 198.52}, {"member": "MoO₂Cl₂", "note": "2p3/2 of Cl, bonded to 3 Pt of the surface; its own record has a doubt; its sort is unchecked against measurements", "r²SCAN": 198.39, "RPBE": 198.49, "PBEsol": 198.54}], "agreement": {"margin": 0.1, "all methods": {"on_each_member's_sign": {"agree": 2, "disagree": 0}, "on_each_pair's_order": {"agree": 0, "disagree": 0, "too_close_to_tell": 1}}, "RPBE against r²SCAN": {"on_each_member's_sign": {"agree": 2, "disagree": 0}, "on_each_pair's_order": {"agree": 0, "disagree": 0, "too_close_to_tell": 1}, "mean_difference": 0.1, "mean_absolute_difference_as_percent_of_the_mean_size": 0.1, "mean_absolute_difference_in_changes_between_members_as_percent_of_their_mean_size": null}, "PBEsol against r²SCAN": {"on_each_member's_sign": {"agree": 2, "disagree": 0}, "on_each_pair's_order": {"agree": 0, "disagree": 0, "too_close_to_tell": 1}, "mean_difference": 0.16, "mean_absolute_difference_as_percent_of_the_mean_size": 0.1, "mean_absolute_difference_in_changes_between_members_as_percent_of_their_mean_size": null}}}, {"quantity": "O 1s binding energy from the Fermi level, in eV", "methods_and_checks": ["Plane-wave PAW DFT in VASP 6.6.1, as the difference of total energies with and without a core hole, corrected on a surface for the hole's periodic images. Each functional takes the same structure, which r²SCAN+rVV10 in our DFT code relaxed, mostly from a learned potential's proposal. Each element's binding energies are tied to one measured line, so the functionals' agreement on their size shows little, and it's their changes between members that test them. The runs have a frozen core, and on our test molecules r²SCAN's 2p shifts of Al, Si, P and S were on average 6 to 7% larger than all-electron PySCF's, by up to 0.6 eV, and some metals' were off by as large a share or more. A small shift whose initial- and final-state parts nearly cancel can be off by a larger one. A member with unlike atoms of an element gives the sort that its note names. Unless the quantity names an element, that atom can be of another element from one member to the next, as the one that binds comes first. Outside metals each face has its own zero, its vacuum level, so a change of binding energy between faces includes that of their potentials, and spectra wouldn't show it as it stands. Members can differ in their site and coverage, and their own records have the known errors."], "members": [{"member": "MoOCl₄", "note": "1s of O in Cl3MoO, bonded to Mo; its own record has a doubt; its sort is unchecked against measurements", "r²SCAN": 530.14, "RPBE": 530.18, "PBEsol": 530.33}, {"member": "MoO₂Cl₂", "note": "1s of O in ClMoO2, bonded to Mo, and to Pt of the surface; its own record has a doubt; its sort is unchecked against measurements", "r²SCAN": 529.78, "RPBE": 529.84, "PBEsol": 529.99}], "agreement": {"margin": 0.1, "all methods": {"on_each_member's_sign": {"agree": 2, "disagree": 0}, "on_each_pair's_order": {"agree": 1, "disagree": 0}}, "RPBE against r²SCAN": {"on_each_member's_sign": {"agree": 2, "disagree": 0}, "on_each_pair's_order": {"agree": 1, "disagree": 0}, "mean_difference": 0.05, "mean_absolute_difference_as_percent_of_the_mean_size": 0.0, "mean_absolute_difference_in_changes_between_members_as_percent_of_their_mean_size": 5.6}, "PBEsol against r²SCAN": {"on_each_member's_sign": {"agree": 2, "disagree": 0}, "on_each_pair's_order": {"agree": 1, "disagree": 0}, "mean_difference": 0.2, "mean_absolute_difference_as_percent_of_the_mean_size": 0.0, "mean_absolute_difference_in_changes_between_members_as_percent_of_their_mean_size": 5.6}}}, {"quantity": "shift from the substrate's own line, of a surface atom that the species has changed, in eV", "methods_and_checks": ["Plane-wave PAW DFT in VASP 6.6.1, as the difference of total energies with and without a core hole, corrected on a surface for the hole's periodic images. Each functional takes the same structure, which r²SCAN+rVV10 in our DFT code relaxed, mostly from a learned potential's proposal. Each element's binding energies are tied to one measured line, so the functionals' agreement on their size shows little, and it's their changes between members that test them. The runs have a frozen core, and on our test molecules r²SCAN's 2p shifts of Al, Si, P and S were on average 6 to 7% larger than all-electron PySCF's, by up to 0.6 eV, and some metals' were off by as large a share or more. A small shift whose initial- and final-state parts nearly cancel can be off by a larger one. A member with unlike atoms of an element gives the sort that its note names. Unless the quantity names an element, that atom can be of another element from one member to the next, as the one that binds comes first. Outside metals each face has its own zero, its vacuum level, so a change of binding energy between faces includes that of their potentials, and spectra wouldn't show it as it stands. Members can differ in their site and coverage, and their own records have the known errors."], "members": [{"member": "MoOCl₄", "note": "4f7/2 of surface Pt bonded to 9 Pt, and to Cl of the species; its own record has a doubt; its sort is unchecked against measurements", "r²SCAN": -0.09, "RPBE": -0.12, "PBEsol": -0.12}, {"member": "MoO₂Cl₂", "note": "4f7/2 of surface Pt bonded to 9 Pt, and to O of the species; its own record has a doubt; its sort is unchecked against measurements", "r²SCAN": 0.23, "RPBE": 0.19, "PBEsol": 0.18}], "agreement": {"margin": 0.1, "all methods": {"on_each_member's_sign": {"agree": 1, "disagree": 0, "too_close_to_tell": 1}, "on_each_pair's_order": {"agree": 1, "disagree": 0}}, "RPBE against r²SCAN": {"on_each_member's_sign": {"agree": 1, "disagree": 0, "too_close_to_tell": 1}, "on_each_pair's_order": {"agree": 1, "disagree": 0}, "mean_difference": -0.035, "mean_absolute_difference_as_percent_of_the_mean_size": 21.9, "mean_absolute_difference_in_changes_between_members_as_percent_of_their_mean_size": 3.1}, "PBEsol against r²SCAN": {"on_each_member's_sign": {"agree": 1, "disagree": 0, "too_close_to_tell": 1}, "on_each_pair's_order": {"agree": 1, "disagree": 0}, "mean_difference": -0.04, "mean_absolute_difference_as_percent_of_the_mean_size": 25.0, "mean_absolute_difference_in_changes_between_members_as_percent_of_their_mean_size": 6.3}}}]}